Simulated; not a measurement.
{"formula": "In2O3", "crystal": "In2O3", "space_group": "Ia-3", "property": "how much a point defect lowers the lattice thermal conductivity", "of": {"defect": "Ni on In's site", "site": "8a (0, 0, 0)", "charge": 1, "unpaired_electrons": 0, "guest's_distance_from_that_site_in_r²SCAN_Å": 0.0, "masses_amu": {"Ni": 58.7, "In": 114.8}, "1e20_per_cm3_as_percent_of_the_atoms": 0.13}, "series": ["Defects on In's site in In2O3, at a charge of +1, as scatterers of heat", "Ni on In's site in In2O3, at each charge, as a scatterer of heat", "Ni on In's site in different crystals, at a charge of +1, as a scatterer of heat"], "method": {"programs": "VASP 6.6.1 for the forces, phono3py 4.13 for three-phonon scattering and the Boltzmann equation, FourPhonon 1.3 for four-phonon scattering, and our own scripts for the sum over the three lowest branches, isotope scattering (by Tamura's formula), relaxations, force constants and T-matrix", "steps": ["The defect's spin and starting structure were taken from a separate search of ours in VASP, among several structures.", "It was relaxed in r²SCAN in supercells of 80 and 160 sites, and from r²SCAN's structure in HSE06 and in PBEsol in 80, each at that method's own lattice constants, in a uniform background charge. Its distances and stretching constants are given for the large supercell in r²SCAN, and for the small one in the other two.", "In each of those, force constants were calculated for the guest and its first neighbours, and for any far-moved or spin-bearing atoms and their neighbours, by moves of ±0.02 Å, with symmetry used for equivalent atoms. In r²SCAN's small supercell that was done for the nearest 13 atoms, out to about the second neighbours, and every method takes the outer ones' part from there. HSE06 and PBEsol take the change from the small supercell to the large one from r²SCAN. Further out, to about 9 Å, the change in the force constants comes from the defect's strain and the pure crystal's third-order constants.", "Each phonon's rate of scattering is the T-matrix's, which holds to all orders for one defect in an endless crystal (after Mingo and others, 2010). It's averaged over the defect's orientations, multiplied by the concentration, and added to the phonon's other rates. A rate that is given for a frequency is a weighted mean over the phonons within about 12% of it, each scaled to it as the fourth power (or within about 20% and as the square, for the pure crystal's). So near a sharp resonance it can be far from the rate at that very frequency. Mass and bonds interfere, so their separate parts don't add up to the whole. A resonance here is a frequency at which one scattering channel's phase shift rises through an odd multiple of π/2, where that channel scatters as strongly as it can. It may be sharp or very broad, and is counted only if the shift goes on by at least 0.1π before it falls back. The shifts are found with the crystal's spectrum smoothed over about 0.2% of its highest frequency, so a resonance that needs a sharper feature of that spectrum, such as a flat band's edge, isn't counted. In 200 tests on coarser grids of frequencies and wavevectors, 96% gave the same result within 3%. In the others the lowest resonance moved by up to 60%, or was found on only one grid.", "The pure crystal was relaxed in each method, at 0 K and with no thermal expansion. HSE06's was relaxed in r²SCAN with the hybrid's change in the forces and stress added, as found in a supercell of 80 atoms.", "Its harmonic force constants come from moving each atom by ±0.02 Å, in r²SCAN in a supercell of 160 atoms. HSE06's and PBEsol's are those, plus the method's own difference from r²SCAN in 80 atoms. Each supercell has one k-point, away from Γ, and a cutoff of 420 eV. The dipoles' long-range part has VASP's Born charges in PBEsol, and the electronic permittivity in r²SCAN from our DFT code. It's multiplied by 1.06 in HSE06 and 0.88 in PBEsol, as fitted to their distant force constants.", "Its third- and fourth-order constants were fitted to the forces in small, randomly shaken supercells, in r²SCAN and in PBEsol. HSE06 has no fit of its own. It takes r²SCAN's, with the third order multiplied by 1.03, the ratio of the two methods' cubic forces in one shaken supercell.", "The conductivity is the lattice's alone, with three-phonon, four-phonon and natural isotope scattering, and is a mean over directions unless one is named. Relaxation times were summed over a mesh of 343 wavevectors, except in the three lowest branches, which our own script summed over 6,000 distinct ones that crowd towards Γ. There the three- and four-phonon rates are interpolated, with the three-phonon ones near Γ calculated on meshes two and four times as fine. For longer waves than were calculated, both are taken to fall as the square of the frequency. What the full solution of the Boltzmann equation adds to the relaxation times' result was taken from a mesh of 125 wavevectors, and the tunnelling between branches was added."], "known_error": "This method missed our pass mark against measurements at 300 K. For 11 impurities that give few free carriers, r²SCAN's added thermal resistivity is typically off by a factor of 1.6, either way, where the mark was 1.5. The worst three are off by 2.5 to 3, and the conductivity itself typically by 22%. Of 21 pairs of their samples that differ clearly, 15 are in the right order. A twelfth impurity gave no result. No oxide is in that check. It's much worse for dopants that give free carriers. For five in Si, 3C-SiC and GaN, the measured added resistivity is typically four times r²SCAN's, and can be far more, probably because the carriers' own scattering is left out. So these values aren't those of a crystal with that many free carriers. The change in the force constants is cut off beyond the nearest atoms, in every method alike. Against r²SCAN's own forces for a frozen sound wave, on ten dopants, that put the bonds' part of the scattering off by about 10% in the middle of the acoustic band, and by a typical factor of 1.5 (2.7 at worst) at the lowest frequencies tested, either way. Against published calculations of 12 defects, r²SCAN's added resistivity is within 40% for nine. For three shallow dopants it's about two to four times smaller than theirs, which we haven't explained."}, "results": {"r²SCAN": {"mean_conductivity_at_300_K_without_free_carriers_W_per_m_K": {"pure": 12.9, "1e17 per cm³": 12.9, "1e18 per cm³": 12.9, "1e19 per cm³": 12.8, "1e20 per cm³": 12.0, "1e21 per cm³": 8.5}, "defects_per_cm3_that_lower_it_by": {"a tenth": 1.5e+20, "half": "over 1e21"}, "with_1e20_defects_per_cm3": {"fall_at_300_K_percent": 7.2, "added_thermal_resistivity_at_300_K_m_K_per_kW": 6.0, "conductivity_at_300_K_with_part_of_the_scattering_W_per_m_K": {"the change of mass alone": 12.6, "the change of the bonds alone": 12.1}, "other_conductivities_W_per_m_K": {"at 200 K": {"pure": 22.4, "with_defects": 19.7}, "at 400 K": {"pure": 9.29, "with_defects": 8.82}, "at 600 K": {"pure": 6.12, "with_defects": 5.93}, "with boundaries that limit free paths to 20 nm, at 300 K": {"pure": 3.85, "with_defects": 3.59}, "with boundaries that limit free paths to 100 nm, at 300 K": {"pure": 6.41, "with_defects": 5.89}, "with boundaries that limit free paths to 1000 nm, at 300 K": {"pure": 10.1, "with_defects": 9.33}}, "below_which_half_of_the_heat_is_carried_by_relaxation_times_at_300_K": {"frequency_THz": {"pure": 1.6}, "free_path_nm": {"pure": 140}}, "mean_scattering_rates_of_phonons_at_300_K_per_ns": {"0.5 THz": {"by_the_defects": 0.025, "by_their_mass_alone": 0.0037, "by_their_bonds_alone": 0.021, "in_the_pure_crystal": 4.0}, "1 THz": {"by_the_defects": 0.33, "by_their_mass_alone": 0.057, "by_their_bonds_alone": 0.27, "in_the_pure_crystal": 14}, "1.5 THz": {"by_the_defects": 1.4, "by_their_mass_alone": 0.29, "by_their_bonds_alone": 1.2, "in_the_pure_crystal": 30}, "2 THz": {"by_the_defects": 4.1, "by_their_mass_alone": 0.98, "by_their_bonds_alone": 3.6, "in_the_pure_crystal": 52}, "3 THz": {"by_the_defects": 30, "by_their_mass_alone": 9.7, "by_their_bonds_alone": 27, "in_the_pure_crystal": 110}, "4 THz": {"by_the_defects": 48, "by_their_mass_alone": 22, "by_their_bonds_alone": 46, "in_the_pure_crystal": 190}}}, "lowest_resonance": {"frequency_THz": 4.7}, "the_guest's_neighbours": [{"to": "6 O", "distance_Å": 1.95, "stretching_constant_eV_per_Å2": 4.3}], "In's_neighbours_in_the_pure_crystal": [{"to": "6 O", "distance_Å": 2.19, "stretching_constant_eV_per_Å2": 4.3}], "principal_stiffnesses_against_moving_that_atom_alone_eV_per_Å2": {"Ni": [24.0, 25.8, 25.8], "In in the pure crystal": [10.5, 19.1, 19.1]}}, "HSE06": {"mean_conductivity_at_300_K_without_free_carriers_W_per_m_K": {"pure": 12.3, "1e17 per cm³": 12.3, "1e18 per cm³": 12.3, "1e19 per cm³": 12.2, "1e20 per cm³": 11.5, "1e21 per cm³": 8.39}, "defects_per_cm3_that_lower_it_by": {"a tenth": 1.7e+20, "half": "over 1e21"}, "with_1e20_defects_per_cm3": {"fall_at_300_K_percent": 6.4, "added_thermal_resistivity_at_300_K_m_K_per_kW": 5.6, "conductivity_at_300_K_with_part_of_the_scattering_W_per_m_K": {"the change of mass alone": 12.0, "the change of the bonds alone": 11.6}, "other_conductivities_W_per_m_K": {"at 200 K": {"pure": 21.1, "with_defects": 18.8}, "at 400 K": {"pure": 8.93, "with_defects": 8.52}, "at 600 K": {"pure": 5.99, "with_defects": 5.82}, "with boundaries that limit free paths to 20 nm, at 300 K": {"pure": 3.85, "with_defects": 3.6}, "with boundaries that limit free paths to 100 nm, at 300 K": {"pure": 6.29, "with_defects": 5.83}, "with boundaries that limit free paths to 1000 nm, at 300 K": {"pure": 9.77, "with_defects": 9.07}}, "below_which_half_of_the_heat_is_carried_by_relaxation_times_at_300_K": {"frequency_THz": {"pure": 1.6}, "free_path_nm": {"pure": 130}}, "mean_scattering_rates_of_phonons_at_300_K_per_ns": {"0.5 THz": {"by_the_defects": 0.021, "by_their_mass_alone": 0.0035, "by_their_bonds_alone": 0.017, "in_the_pure_crystal": 4.2}, "1 THz": {"by_the_defects": 0.28, "by_their_mass_alone": 0.053, "by_their_bonds_alone": 0.23, "in_the_pure_crystal": 14}, "1.5 THz": {"by_the_defects": 1.2, "by_their_mass_alone": 0.27, "by_their_bonds_alone": 1.0, "in_the_pure_crystal": 32}, "2 THz": {"by_the_defects": 3.7, "by_their_mass_alone": 0.9, "by_their_bonds_alone": 3.2, "in_the_pure_crystal": 55}, "3 THz": {"by_the_defects": 28, "by_their_mass_alone": 9.0, "by_their_bonds_alone": 25, "in_the_pure_crystal": 120}, "4 THz": {"by_the_defects": 48, "by_their_mass_alone": 22, "by_their_bonds_alone": 47, "in_the_pure_crystal": 210}}}, "lowest_resonance": {"frequency_THz": 4.8}, "the_guest's_neighbours": [{"to": "6 O", "distance_Å": 1.93, "stretching_constant_eV_per_Å2": 4.3}], "In's_neighbours_in_the_pure_crystal": [{"to": "6 O", "distance_Å": 2.18, "stretching_constant_eV_per_Å2": 4.2}], "principal_stiffnesses_against_moving_that_atom_alone_eV_per_Å2": {"Ni": [26.0, 27.6, 27.6], "In in the pure crystal": [10.6, 19.2, 19.2]}}, "PBEsol": {"mean_conductivity_at_300_K_without_free_carriers_W_per_m_K": {"pure": 12.2, "1e17 per cm³": 12.2, "1e18 per cm³": 12.2, "1e19 per cm³": 12.1, "1e20 per cm³": 11.3, "1e21 per cm³": 8.0}, "defects_per_cm3_that_lower_it_by": {"a tenth": 1.5e+20, "half": "over 1e21"}, "with_1e20_defects_per_cm3": {"fall_at_300_K_percent": 7.4, "added_thermal_resistivity_at_300_K_m_K_per_kW": 6.5, "conductivity_at_300_K_with_part_of_the_scattering_W_per_m_K": {"the change of mass alone": 11.9, "the change of the bonds alone": 11.4}, "other_conductivities_W_per_m_K": {"at 200 K": {"pure": 21.1, "with_defects": 18.5}, "at 400 K": {"pure": 8.81, "with_defects": 8.35}, "at 600 K": {"pure": 5.85, "with_defects": 5.66}, "with boundaries that limit free paths to 20 nm, at 300 K": {"pure": 3.67, "with_defects": 3.41}, "with boundaries that limit free paths to 100 nm, at 300 K": {"pure": 6.1, "with_defects": 5.59}, "with boundaries that limit free paths to 1000 nm, at 300 K": {"pure": 9.62, "with_defects": 8.83}}, "below_which_half_of_the_heat_is_carried_by_relaxation_times_at_300_K": {"frequency_THz": {"pure": 1.5}, "free_path_nm": {"pure": 130}}, "mean_scattering_rates_of_phonons_at_300_K_per_ns": {"0.5 THz": {"by_the_defects": 0.029, "by_their_mass_alone": 0.004, "by_their_bonds_alone": 0.025, "in_the_pure_crystal": 4.2}, "1 THz": {"by_the_defects": 0.38, "by_their_mass_alone": 0.062, "by_their_bonds_alone": 0.32, "in_the_pure_crystal": 14}, "1.5 THz": {"by_the_defects": 1.6, "by_their_mass_alone": 0.32, "by_their_bonds_alone": 1.3, "in_the_pure_crystal": 31}, "2 THz": {"by_the_defects": 4.6, "by_their_mass_alone": 1.1, "by_their_bonds_alone": 4.1, "in_the_pure_crystal": 56}, "3 THz": {"by_the_defects": 34, "by_their_mass_alone": 10, "by_their_bonds_alone": 31, "in_the_pure_crystal": 120}, "4 THz": {"by_the_defects": 54, "by_their_mass_alone": 23, "by_their_bonds_alone": 51, "in_the_pure_crystal": 190}}}, "lowest_resonance": {"frequency_THz": 4.6}, "the_guest's_neighbours": [{"to": "6 O", "distance_Å": 1.94, "stretching_constant_eV_per_Å2": 4.3}], "In's_neighbours_in_the_pure_crystal": [{"to": "6 O", "distance_Å": 2.19, "stretching_constant_eV_per_Å2": 4.2}], "principal_stiffnesses_against_moving_that_atom_alone_eV_per_Å2": {"Ni": [23.1, 25.2, 25.2], "In in the pure crystal": [9.8, 18.2, 18.2]}}}, "agreement": "At 300 K, 1e20 of these defects per cm³ lower the mean conductivity by 7.2% in r²SCAN, 6.4% in HSE06 and 7.4% in PBEsol. So the methods agree closely on the added resistivity, whose largest value is 1.16 times the smallest. Beside that of the In that it replaces, the guest's mean stiffness is 55% higher in r²SCAN, 66% higher in HSE06 and 59% higher in PBEsol. In every method the change of the bonds alone scatters more than that of mass. The lowest resonance is at 4.7 THz in r²SCAN, 4.8 THz in HSE06 and 4.6 THz in PBEsol.", "structure": {"host": {"cell_in_Å": {"r²SCAN": {"a": 10.176}, "HSE06": {"a": 10.151}, "PBEsol": {"a": 10.17}}, "sites_in_r²SCAN": [["In", "8a", 0.0, 0.0, 0.0], ["In", "24d", 0.2838, 0.0, 0.25], ["O", "48e", 0.0954, 0.1402, 0.6321]], "starting_structure": "a measured one from the Crystallography Open Database"}, "the_guest's_place_in_r²SCAN_as_fractions_of_the_cell": [0.0, 0.0, 0.0], "nearby_atoms_in_r²SCAN_in_Å_from_the_guest_with_x_along_a_and_y_in_the_plane_of_a_and_b": [["Ni", 0.0, 0.0, 0.0], ["O", 0.8, -1.26, -1.25], ["O", -1.25, 0.8, -1.26], ["O", -1.26, -1.25, 0.8], ["O", -0.8, 1.26, 1.25], ["O", 1.25, -0.8, 1.26], ["O", 1.26, 1.25, -0.8], ["In", 2.15, 0.04, -2.5], ["In", -2.15, -0.04, 2.5], ["In", -2.5, 2.15, 0.04], ["In", 2.5, -2.15, -0.04], ["In", 0.04, -2.5, 2.15], ["In", -0.04, 2.5, -2.15]]}, "notes": {"on all the methods": ["These values are for this defect alone, spread at random, with no clusters or precipitates. The higher concentrations may be far more than the crystal can dissolve.", "A charged defect comes with free carriers or with other defects that balance its charge, and their own scattering is left out, as is any heat that carriers conduct. For a shallow dopant, the free carriers can scatter more than the dopant does.", "The charge's pull on the ions is included only within the supercell. In 16 tests in r²SCAN, carrying it on to 11 Å by Coulomb's law typically raised the added resistivity by about 10% (from −4 to +21%), so it's probably a little low here, unless other charges screen that pull. The rates at the lowest frequencies typically rose by half, and at most nearly threefold, while some others fell. In 56 more tests it moved the lowest resonance by over 10% in about a tenth, and at most by a factor of two.", "Spin–orbit coupling is left out.", "In r²SCAN, the added resistivity at 1e20 per cm³ changes by 2.9% without the finest mesh of wavevectors, by relaxation times, and by 15% if the second neighbours' own force constants come from the strain alone. So the change in the bonds reaches far, and some of it probably lies beyond the atoms that were moved.", "The pure crystal's own force constants and scattering rates were calculated once beforehand, in 3,267 core-hours, which the runs below leave out.", "VASP prints its BRMIX warning once in a charged cell's first, rough run, since that starts from neutral atoms' density. That one is harmless."]}, "run_times": ["r²SCAN relaxation in VASP (80 atoms): 1,245 s on 16 vCPUs (AMD EPYC).", "r²SCAN force constants in VASP (80 atoms): 3,165 s on 16 vCPUs (AMD EPYC).", "the change in the force constants, and the supercell's stability, 4 runs: 2 s each on 4 vCPUs (AMD EPYC, Intel Xeon).", "r²SCAN relaxation in VASP (160 atoms): 7,235 s on 32 vCPUs (Intel Xeon).", "r²SCAN force constants in VASP, 2 runs (160 atoms): 3,625 to 4,676 s each on 32 vCPUs (AMD EPYC, Intel Xeon).", "the T-matrix, and the Boltzmann equation in phono3py, 3 runs: 332 to 571 s each on 16 vCPUs (AMD EPYC, Intel Xeon).", "the scattering's phase shifts, for any resonances, 3 runs: 83 to 118 s each on 16 vCPUs (AMD EPYC).", "HSE06 relaxation in VASP (80 atoms): 1,341 s on 32 vCPUs (AMD EPYC).", "HSE06 force constants in VASP, 2 runs (80 atoms): 2,456 to 2,470 s each on 32 vCPUs (AMD EPYC).", "PBEsol relaxation in VASP (80 atoms): 186 s on 16 vCPUs (AMD EPYC).", "PBEsol force constants in VASP (80 atoms): 755 s on 16 vCPUs (AMD EPYC)."]}